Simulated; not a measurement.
{"formula": "Co(OH)2", "space_group": "C2/m", "property": "effective masses", "method": {"name": "r²SCAN+U+rVV10 without spin–orbit coupling or phonons, as the bare bands' conductivity masses, averaged over each edge's carriers at 300 K", "program": "The DFT code and BoltzTraP2 26.3.1", "known_error": "We have no test on magnets, whose masses depend strongly on the functional and the U."}, "notes": ["The layers lie in the ab plane.", "A carrier's mass is the harmonic mean over directions.", "The distance to the next band is the least at one k-point, among the states within 0.1 eV of the edge.", "The moments are held in their order, which a real crystal may have lost at 300 K. Another order, even of nearly the same energy, can halve or double a heavy mass.", "Values are capped at 50 mₑ. A heavier mass is only rough, and the interpolation's noise can make it far too light.", "These masses can depend strongly on the U, and with the same U two codes differed by a quarter in one of our tests. Real carriers in such a crystal may hop as small polarons, which are left out.", "The remaining notes are on the crystal's structure and ground state.", "In our tests on oxides, the gap in r²SCAN with a U missed measured ones by 0.5 eV on average, and was about as often too wide as too narrow.", "r²SCAN+U+rVV10 can choose the wrong magnetic order, or give one to a crystal that really has none.", "With a U, an order of the d orbitals can distort a crystal far more than it really does."], "structure": {"cell": {"a": 5.503, "b": 3.165, "c": 4.53, "beta": 91.09}, "sites": [["Co", "2a", 0, 0, 0], ["O", "4i", 0.3349, 0, 0.7691], ["H", "4i", 0.3355, 0, 0.5563]], "relaxed_in": "r²SCAN+U+rVV10 (U = 2.3 eV on Co)", "starting_structure": "a calculated one from the Materials Project"}, "values": {"electron_mass_mₑ": 0.7, "electron_masses_by_direction_mₑ": {"at 3° from a": 0.55, "along b": 0.77, "at 3° from the normal to the ab plane": 0.83}, "electron_mass_within_layers_mₑ": 0.64, "electron_density_of_states_mass_mₑ": 0.57, "effective_density_of_conduction_states_at_300_K_per_cm3": 1.1e+19, "distance_to_the_next_conduction_band_of_its_spin_eV": 0.12, "hole_mass_mₑ": 2.0, "hole_masses_by_direction_mₑ": {"along b": 0.81, "along a": 3.9, "along c": "over 50"}, "hole_mass_within_layers_mₑ": 1.3, "hole_density_of_states_mass_mₑ": 3.9, "effective_density_of_valence_states_at_300_K_per_cm3": 1.9e+20, "distance_to_the_next_valence_band_of_its_spin_eV": 0.11}, "ground_state": {"method": "r²SCAN+U+rVV10", "program": "dft", "energy_above_hull_meV_per_atom": 0, "magnetic_order": "antiferromagnetic"}, "notes_on_the_results": {"notes": ["Holes: 0.81 mₑ along b, 3.92 along a and 560 along c, with a harmonic mean of 2.01. Within the layers the mass runs from 0.81 mₑ along b to 3.92 along a, with a harmonic mean of 1.34. Their density-of-states mass, with all bands and valleys, is 3.89 mₑ. At the edge's own wavevector, the next band of its spin lies 0.21 eV lower. Among the states within 0.1 eV of the edge, that vertical distance falls to about 0.11 eV.", "The magnetic cell is twice as large as the crystal's primitive cell. That folds the bands, so the next band can be the same one, brought from another wavevector.", "The remaining notes are on the crystal's structure and ground state.", "The crystal's relaxation began in space group P-3m1 with 5 atoms in the primitive cell, and didn't keep that symmetry."]}, "run_times": {"this_property": ["r²SCAN+U+rVV10 single point with band energies, 6 runs (10 atoms, 480 k-points, spin-polarised): from 10 s (bands at 189 k-points) to 15 s (bands at 279 k-points) on 16 vCPUs (AMD EPYC), summing to 71 s.", "BoltzTraP2, band interpolation and Boltzmann transport (10 atoms, 10 bands, 693 irreducible k-points): 21 s on 4 vCPUs (Intel Xeon).", "Together these used 20 vCPU-minutes."]}}